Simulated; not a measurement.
{"formula": "SrSn5Br12", "space_group": "C2/m", "property": "Bader charges", "method": {"name": "r²SCAN+rVV10, with Bader's analysis of the density", "program": "our DFT code", "known_error": "In our tests on over 100 crystals, our DFT code's and VASP's mean charges of an element differed by 0.01 e in the median, and by about 0.3 e at most, in perchlorates, where our DFT code's match a calculation with all the electrons."}, "notes": ["Sites are numbered by element in the order of the structure's list, and are given only where an element's atoms differ by 0.05 e or more.", "A Bader charge is not an oxidation state: in a salt it's usually smaller, and in an alloy it also counts how the atoms share the space.", "Our own script averages the atoms' charges, and gives any maximum of the density on a bond between two like atoms of a non-metal or metalloid to those atoms.", "The values leave out spin–orbit coupling.", "The remaining notes are on the crystal's structure and ground state.", "The gap of a halide in r²SCAN+rVV10 is typically 25 to 35% too narrow, by our tests."], "values": {"mean_charges_e": {"Sr": 1.58, "Sn": 1.19, "Br": -0.63}, "charges_of_unlike_sites_e": {"Br1": -0.6, "Br2": -0.66, "Br3": -0.59, "Br4": -0.66}, "mean_basin_volumes_Å3": {"Sr": 19.4, "Sn": 23.8, "Br": 39.3}}, "structure": {"cell": {"a": 7.553, "b": 13.082, "c": 12.722, "beta": 101.41}, "sites": [["Sr", "2a", 0, 0, 0], ["Sn", "2d", 0, 0.5, 0.5], ["Sn", "4g", 0, 0.3334, 0], ["Sn", "4h", 0, 0.1668, 0.5], ["Br", "4i", 0.1233, 0, 0.3681], ["Br", "4i", 0.2947, 0, 0.8686], ["Br", "8j", 0.1228, 0.333, 0.3693], ["Br", "8j", 0.213, 0.1693, 0.1312]], "relaxed_in": "r²SCAN+rVV10", "starting_structure": "a calculated one from the Alexandria database"}, "ground_state": {"method": "r²SCAN+rVV10", "program": "our DFT code", "energy_above_hull_meV_per_atom": 53, "magnetic_order": "none"}, "run_times": {"this_property": ["Our DFT code, r²SCAN+rVV10 single point with Bader charges (18 atoms, 75 k-points): 9 s on 16 vCPUs (AMD EPYC)."]}}